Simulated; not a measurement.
{"step": "CH3CH2OH* → CH3CH2O* + H*", "covered_by": "hfac*, 2 in the cell, or 1.3 a nm²", "abbreviations": {"hfac": "hexafluoroacetylacetonate, C5HO2F6"}, "face": "Rh(111)", "about": "Part of a network of reactions for the thermal atomic layer deposition of Rh on itself. The slab was cut from the crystal at rev-vdW-DF2's lattice (a = 3.811 Å), and is 6.6 Å thick, with its lowest 50% of atoms held. In rev-vdW-DF2's tests of this slab with Cl, CO and an adatom, a finer k-mesh than the energies' moved an energy of adsorption by up to 0.01 eV (0.6%), a wider cell (where the site was the same) by 0.04 eV (2.1%), and more held layers by 0.06 eV (3.0%), where the percentages are of those energies' mean size. The clean slab has no moment in rev-vdW-DF2, but r²SCAN+rVV10 has a magnetic state that is 3 meV an atom lower, which isn't used.", "method": "Plane-wave PAW DFT in our DFT code. rev-vdW-DF2 made the structures and vibrations, from starts that learned potentials proposed, and r²SCAN+rVV10, optB88-vdW and RPBE are single points on those structures. optB88-vdW is close kin to rev-vdW-DF2, so their agreement shows little. RPBE has no dispersion, so it binds large fragments too weakly, to the slab and to each other. A star marks what is adsorbed. Energies are electronic, with no zero-point energy unless they say so. PET-MAD ran with D3 dispersion. The slab is Rh100, with its lowest 50 atoms held, in a cell of 1.57 nm² by 25 Å, with a dipole correction. Its k-mesh is 2×2 shifted for structures and 3×3 for energies, which are extrapolated from a Gaussian smearing of 0.2 eV. Each energy had a search for lower electronic states. rev-vdW-DF2's also tested for a magnet, and the other methods have spin only where it found one. In a bond or a structure the slab's atoms are marked (s) and the layer's (l), and z is from the slab's highest atom under the layer alone. Atoms count as bonded within 1.22 times the sum of their covalent radii plus 0.1 Å, and hollows of different stacking aren't told apart. Wavenumbers are with the slab held still, so by the reduced mass the stretch of a bond to one of its atoms is too low, by up to about half where that atom is much the lighter. The layer is held still too, so the stretch of a heavy atom's bond to one of its light atoms can be several times too low. The layer's copies are spectators, and whatever the equation names is added to them. Every structure has that same count, which stay whole on the slab but are arranged anew, and its energy is taken against the layer alone, as its own search arranged it, which needn't be the lowest way. What is added can squeeze the spectators into the rest of a small cell, which can cost more than on a wide face at this coverage. Only a metal atom that is added, bare or in a complex, may bond to spectators, and not if one of its ligands is their like. Any other bond to one counts as another species, and so as another step. Whether such a layer would form, or last at a process's temperature, isn't tested here. Each reactant and product is at its lowest found, in a cell of its own with the whole layer.", "the_layer_alone_in_rev-vdW-DF2": {"copies_by_their_bonds": {"C to 1 Rh (×3); O to 1 Rh; O to 2 Rh": 2}}, "search": "The learned potential PET-MAD began 18 scans and 40 guesses with the bonds half made, tried tops in 64 further arrangements of the spectators, and refined the lowest. DFT tried 3 of its lowest paths, and a lower one may exist. Moves between sites, of the spectators too, are taken to be faster than the step.", "known_errors": ["Against 15 barriers of small molecules on Ru, Rh, Ir and NiAl, derived from measurements (three are those of functionals that match molecular beams, one of them RPBE), the mean absolute error was 0.41 eV (46% of the mean size) in rev-vdW-DF2, 0.50 (55%) in r²SCAN+rVV10, 0.35 (39%) in optB88-vdW and 0.16 (18%) in RPBE. On average rev-vdW-DF2 put the 7 from the gas 0.56 eV (77%) too low, the 5 splittings on the surface 0.29 eV (31%) too low and the 3 recombinations 0.28 eV (22%) too high. In rev-vdW-DF2, 29 differences between them of over 0.2 eV (0.87 on average) were 58% off, and 86% had the right sign. So rev-vdW-DF2 missed our pass mark (0.2 eV and 25%, with differences under 50% off and 85% right in sign). RPBE met it. Trends between faces are barely tested. No measured case had a halogen, a precursor or a large ligand, or was on Mo or a silicide.", "That check is of clean faces. Among spectators only two values were checked, water's binding among O on Ru and CO's barrier to burning among O on Rh (with 0.44 of a layer, against the measured 0.5), and the mean absolute error was 0.18 eV (20% of the mean size) in rev-vdW-DF2, 0.33 (37%) in r²SCAN+rVV10, 0.18 (21%) in optB88-vdW and 0.27 (30%) in RPBE. These are too few for a pass.", "A lower arrangement may exist. A fragment that is no step's reactant has seldom had such a start.", "Of 161 random states and tops on covered faces, a search twice as long from another seed found one lower by over 0.1 eV for 29 (18%), by 1.12 eV at most, and only a higher one for 25. It found one for 1 of the 2 that had none.", "In 14 random cases with no spin in the narrower cells, VASP's r²SCAN+rVV10 gave the saddles' heights over their two ends within 0.008 eV of this program's on average (1.0% of their mean size), and 0.04 eV at worst."], "outcome": "The top is a saddle that was converged on DFT's forces, with a negative curvature along its mode. DFT relaxations from its two sides gave the structures before and after it. Those could stop at 0.05 eV/Å, so either may be a shelf and no true minimum.", "top_above_the_reactants_eV": {"covered": {"rev-vdW-DF2": 1.13, "r²SCAN+rVV10": 1.18, "optB88-vdW": 1.18, "RPBE": 1.25, "range": "0.12 eV, 10% of their mean size (0.05 eV without RPBE)"}, "clean": {"rev-vdW-DF2": 0.8, "r²SCAN+rVV10": 0.84, "optB88-vdW": 0.85, "RPBE": 0.95}}, "top_above_the_free_molecule_eV": {"covered": {"rev-vdW-DF2": -0.09, "r²SCAN+rVV10": -0.25, "optB88-vdW": -0.15, "RPBE": 1.07, "range": "1.32 eV, 338% of their mean size (0.16 eV without RPBE)", "signs": "differ, but only by RPBE's"}, "clean": {"rev-vdW-DF2": 0.05, "r²SCAN+rVV10": -0.1, "optB88-vdW": 0.04, "RPBE": 1.0}}, "top_above_the_products_eV": {"covered": {"rev-vdW-DF2": 1.11, "r²SCAN+rVV10": 1.22, "optB88-vdW": 1.12, "RPBE": 1.17, "range": "0.11 eV, 10% of their mean size (0.11 eV without RPBE)"}, "clean": {"rev-vdW-DF2": 1.04, "r²SCAN+rVV10": 1.19, "optB88-vdW": 1.04, "RPBE": 0.97}}, "reaction_energy_eV": {"covered": {"rev-vdW-DF2": 0.01, "r²SCAN+rVV10": -0.03, "optB88-vdW": 0.06, "RPBE": 0.08, "range": "0.11 eV, of values near zero (0.09 eV without RPBE)", "signs": "too near zero to tell"}, "clean": {"rev-vdW-DF2": -0.24, "r²SCAN+rVV10": -0.34, "optB88-vdW": -0.19, "RPBE": -0.02}}, "rise_of_the_top_from_the_clean_face_eV": {"rev-vdW-DF2": -0.14, "r²SCAN+rVV10": -0.15, "optB88-vdW": -0.18, "RPBE": 0.07, "range": "0.25 eV, 185% of their mean size (0.04 eV without RPBE)", "signs": "differ, but only by RPBE's"}, "rates": {"about": "By transition-state theory, at kT/h over the highest in free energy of the top and the two sides, with no tunnelling, diffusion or count of equivalent paths. Where two fragments meet, a constant is per site, and is to be multiplied by both coverages. The adsorbate's atoms vibrate harmonically on a rigid slab, with imaginary modes and those under 50 cm⁻¹ raised to that, which understates the entropy of what is loosely bound. They leave out the layer's own vibrations and the entropy of its arrangements.", "°C": [200, 300, 400], "forward": {"rev-vdW-DF2_zero_point_change_to_the_top_eV": -0.26, "rev-vdW-DF2_prefactor_over_the_top_at_300_°C_per_s": "4.9e+12", "log10_rate_constant_per_s": {"rev-vdW-DF2": [3.4, 5.1, 6.3], "r²SCAN+rVV10": [2.8, 4.6, 5.8], "optB88-vdW": [2.8, 4.6, 5.9], "RPBE": [2.1, 4.0, 5.3], "range": [1.3, 1.1, 1.0], "range_without_RPBE": [0.6, 0.5, 0.5]}}, "backward": {"rev-vdW-DF2_zero_point_change_to_the_top_eV": -0.12, "rev-vdW-DF2_prefactor_over_the_top_at_300_°C_per_s": "6.5e+12", "log10_rate_constant_per_s": {"rev-vdW-DF2": [2.1, 4.0, 5.4], "r²SCAN+rVV10": [1.0, 3.1, 4.6], "optB88-vdW": [2.1, 4.0, 5.3], "RPBE": [1.5, 3.5, 4.9], "range": [1.1, 0.9, 0.8], "range_without_RPBE": [1.1, 0.9, 0.8]}}, "from_the_gas": {"about": "Of an ideal gas that is trapped at every collision, and then either leaves or takes this step, on 15 sites a nm². It assumes a free way to where the path begins, which may be a ready hole in the layer, so the real chance may be orders of magnitude lower.", "collisions_per_site_and_s_at_10_Pa": [12000.0, 11000.0, 10000.0], "log10_chance_per_collision_if_the_way_in_is_free": {"rev-vdW-DF2": [-1.5, -1.9, -2.1], "r²SCAN+rVV10": [-0.2, -0.6, -1.0], "optB88-vdW": [-0.9, -1.4, -1.7], "RPBE": [-13.9, -12.1, -10.9], "range": [13.7, 11.5, 9.9], "range_without_RPBE": [1.3, 1.3, 1.1]}}}, "in_rev-vdW-DF2": {"apart": {"CH3CH2OH*": "O to 1 Rh", "CH3CH2O*": "O to 3 Rh", "H*": "H to 3 Rh"}, "along_the_path": {"before": {"eV_against_the_top_on_the_structures_mesh": -0.92, "parting_O8–H9_Å": 0.98, "bonded": "O to 1 Rh"}, "top": {"eV_against_the_top_on_the_structures_mesh": 0.0, "parting_O8–H9_Å": 1.57, "bonded": "O to 1 Rh; H to 1 Rh"}, "after": {"eV_against_the_top_on_the_structures_mesh": -0.49, "parting_O8–H9_Å": 3.26, "bonded": "H to 1 Rh; O to 1 Rh; H to 3 Rh"}}, "at_the_top": {"bonds_to_the_slab_Å": {"O8–Rh(s)": [2.05], "H9–Rh(s)": [1.71]}, "own_bonds_Å": {"C1–H2": 1.11, "C1–H3": 1.1, "C1–H4": 1.1, "C1–C5": 1.51, "C5–H6": 1.11, "C5–H7": 1.14, "C5–O8": 1.41}, "bader_charge_e": -0.16, "bader_charges_e": {"C1": 0.02, "H2": -0.02, "H3": 0.03, "H4": 0.04, "C5": 0.51, "H6": 0.05, "H7": -0.02, "O8": -0.9, "H9": 0.13}, "work_function_eV": {"the_layer_alone": 5.93, "with_it": 5.7}, "wavenumbers_cm-1": "708i 74 85 144 167 217 301 389 436 683 743 856 972 1039 1066 1083 1203 1294 1340 1361 1386 1412 2451 2768 2913 2976 3029", "to_the_nearest_spectators_Å": ["H7–O(l) 2.64", "O8–F(l) 2.86"], "structure_Å": "C1 0.00 0.00 2.94; H2 0.09 0.67 2.05; H3 -0.92 0.28 3.47; H4 0.87 0.20 3.58; C5 -0.04 -1.45 2.51; H6 -0.20 -2.13 3.37; H7 -0.96 -1.62 1.85; O8 1.14 -1.85 1.85; H9 0.92 -3.19 1.07; Rh(s) 1.29 -1.52 -0.17; Rh(s) -0.08 -3.90 -0.12; O(l) -1.54 -4.17 1.50; F(l) 3.89 -1.53 2.58"}}, "notes": ["Some of the clean face's values are from a cell of another width."], "doubts": ["The barrier to getting through the layer from the gas has no estimate here, and may be what limits this step."], "run_times": ["a search for a fragment's layers with the learned potential PET-MAD (184 atoms): 4,902 s on 16 vCPUs (AMD EPYC).", "anneals by molecular dynamics, and relaxations with a learned potential, and not DFT (128 atoms): 99 s on one shared H100.", "relaxations with a learned potential, and not DFT (128 atoms): 2 s on one shared H100.", "rev-vdW-DF2 relaxation of a slab in our DFT code, 4 runs (128 atoms): 282 to 428 s each on 16 vCPUs (AMD EPYC).", "rev-vdW-DF2 single point on a slab in our DFT code, with a search for lower electronic states, 4 runs (128 to 137 atoms): 104 to 2,424 s each on 16 vCPUs (AMD EPYC, Intel Xeon).", "a search for a fragment's poses with the learned potential PET-MAD (109 atoms): 846 s on 16 vCPUs (AMD EPYC).", "a search for a step's saddles with the learned potential PET-MAD, 2 runs (109 to 137 atoms): 1,292 to 2,317 s each on 16 vCPUs (AMD EPYC).", "a search for a fragment's poses among spectators with the learned potential PET-MAD (137 atoms): 1,011 s on 16 vCPUs (Intel Xeon).", "rev-vdW-DF2 search for a saddle and its ends in our DFT code, with the learned potential PET-MAD choosing the steps (137 atoms): 2,922 s on 16 vCPUs (AMD EPYC).", "r²SCAN+rVV10 single point on a slab in our DFT code, with a search for lower electronic states, 2 runs (128 to 137 atoms): 639 to 762 s each on 16 vCPUs (Intel Xeon).", "optB88-vdW single point on a slab in our DFT code, with a search for lower electronic states, 2 runs (128 to 137 atoms): 230 to 548 s each on 16 vCPUs (Intel Xeon).", "RPBE single point on a slab in our DFT code, with a search for lower electronic states, 2 runs (128 to 137 atoms): 91 to 113 s each on 16 vCPUs (AMD EPYC).", "rev-vdW-DF2 force constants of an adsorbate by finite differences in our DFT code, 2 runs (137 atoms): 1,268 to 1,634 s each on 16 vCPUs (Intel Xeon)."]}